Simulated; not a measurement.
{"formula": "C4H14Al2N2O10P2", "space_group": "P2_1/c", "property": "spin–orbit splittings at the band edges", "method": {"name": "r²SCAN with spin–orbit coupling", "program": "dft", "known_error": "In our tests on 11 semiconductors with no atom heavier than tellurium, r²SCAN's split-off energies were typically 5% under the measured ones (in Carrier and Wei, arXiv:cond-mat/0403409), while its gaps are usually too narrow, and its spin splittings have had only one test against measurement (Sakano et al., arXiv:1205.3005)."}, "notes": ["The bands, and so the gap, were made self-consistent with spin–orbit coupling, with no atom moved.", "The crystal has an inversion, which with time reversal keeps every level twofold, so no band's spins are split.", "The remaining notes are on the crystal's structure and ground state.", "The gap in r²SCAN+rVV10 is typically 20 to 30% too narrow, by our tests."], "values": {"r²SCAN_gap_without_the_coupling_eV": 6.01, "r²SCAN_gap_with_the_coupling_eV": 6.01, "valence_top_at": "Γ", "conduction_bottom_at": "Γ", "valence_spin_splitting_meV": 0, "valence_spin_splitting_coefficient_α_eV_Å": 0, "conduction_spin_splitting_meV": 0, "conduction_spin_splitting_coefficient_α_eV_Å": 0}, "structure": {"cell": {"a": 8.64, "b": 6.878, "c": 9.423, "beta": 92.39}, "sites": [["N", "4e", 0.0132, 0.0484, 0.1474], ["H", "4e", 0.0044, 0.2487, 0.8999], ["H", "4e", 0.0555, 0.675, 0.3509], ["H", "4e", 0.0594, 0.0105, 0.2497], ["H", "4e", 0.1745, 0.1418, 0.8319], ["H", "4e", 0.2004, 0.2234, 0.0913], ["H", "4e", 0.2248, 0.5304, 0.562], ["H", "4e", 0.4431, 0.0936, 0.9042], ["Al", "4e", 0.463, 0.6416, 0.2224], ["C", "4e", 0.0799, 0.1213, 0.9034], ["C", "4e", 0.1431, 0.0905, 0.0536], ["P", "4e", 0.2929, 0.5989, 0.938], ["O", "4e", 0.1246, 0.606, 0.885], ["O", "4e", 0.3003, 0.5991, 0.1023], ["O", "4e", 0.3707, 0.0868, 0.3842], ["O", "4e", 0.3806, 0.7188, 0.3881], ["O", "4e", 0.4906, 0.0977, 0.8135]], "relaxed_in": "r²SCAN+rVV10", "starting_structure": "a measured one from the Crystallography Open Database"}, "ground_state": {"method": "r²SCAN+rVV10", "program": "dft", "energy_above_hull_meV_per_atom": 71, "magnetic_order": "none"}, "notes_on_the_results": {"notes": ["Without the coupling, neither edge is a threefold level that lies clear of the other bands, so no split-off energy is given."]}, "run_times": {"this_property": ["r²SCAN single point, 2 runs (68 atoms): 9 s (16 k-points) and 20 s (72 k-points) on 16 vCPUs (AMD EPYC).", "r²SCAN single point with band energies, 2 runs (68 atoms, 16 k-points): 10 s (bands at 5 k-points) and 21 s (bands at 54 k-points) on 16 vCPUs (AMD EPYC).", "r²SCAN+SOC single point with band energies (68 atoms, 16 k-points, with a search for the band edges over many further k-points): 46 s on 16 vCPUs (AMD EPYC).", "Together these used 28 vCPU-minutes."]}}